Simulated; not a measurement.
{"formula": "Fe3Ni8", "space_group": "C2/m", "property": "Bader charges", "method": {"name": "r²SCAN, with Bader's analysis of the density", "program": "our DFT code", "known_error": "In our tests on over 100 crystals, our DFT code's and VASP's mean charges of an element differed by 0.01 e in the median, and by about 0.3 e at most, in perchlorates, where our DFT code's match a calculation with all the electrons."}, "notes": ["Sites are numbered by element in the order of the structure's list, and are given only where an element's atoms differ by 0.05 e or more.", "A Bader charge is not an oxidation state: in a salt it's usually smaller, and in an alloy it also counts how the atoms share the space.", "Our own script averages the atoms' charges, and gives any maximum of the density on a bond between two like atoms of a non-metal or metalloid to those atoms.", "Electrons between the atoms, as in an electride, count as an atom's unless the density has a maximum there.", "The remaining notes are on the crystal's structure and ground state.", "r²SCAN puts the magnetic metals Cr, Fe and Co too low in energy beside many of their compounds, so one that has been made can seem unstable, most of all where that element is among its competing phases.", "r²SCAN can give a metal moments that are too large, or that the real one lacks, and can choose the wrong order."], "values": {"mean_charges_e": {"Fe": 0.47, "Ni": -0.17}, "charges_of_unlike_sites_e": {"Ni1": -0.17, "Ni2": -0.18, "Ni3": -0.2, "Ni4": -0.15}, "mean_basin_volumes_Å3": {"Fe": 10.2, "Ni": 11.1}}, "structure": {"cell": {"a": 7.883, "b": 3.489, "c": 9.021, "beta": 105.44}, "sites": [["Fe", "2a", 0, 0, 0], ["Fe", "4i", 0.0934, 0, 0.6394], ["Ni", "4i", 0.1828, 0, 0.2709], ["Ni", "4i", 0.273, 0, 0.9098], ["Ni", "4i", 0.3654, 0, 0.5484], ["Ni", "4i", 0.4553, 0, 0.1827]], "relaxed_in": "r²SCAN", "starting_structure": "a calculated one from the Alexandria database"}, "ground_state": {"method": "r²SCAN", "program": "our DFT code", "energy_above_hull_meV_per_atom": 33, "magnetic_order": "ferromagnetic"}, "run_times": {"this_property": ["Our DFT code, r²SCAN single point with Bader charges (11 atoms, 800 k-points, spin-polarised): 79 s on 16 vCPUs (AMD EPYC)."]}}